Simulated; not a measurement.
{"formula": "Cs3MgMn2Cl9", "space_group": "R3m", "property": "magnetic ground state among collinear orders", "method": {"name": "r²SCAN+U+rVV10 (U = 1.7 eV on Mn)", "program": "dft", "known_error": "On oxides and halides with a U in our tests, it told rightly whether a magnet has a net moment or is an antiferromagnet in 158 of 184, missed measured ordered moments by 0.3 μB on average, and gave an order to 10 of 11 that really have none. Its competing phases and elements may have used any of our builds. Put on one zero, their energies agreed within 0.13 meV per atom in nine of ten, but about one magnetic run in fifty ended in another state."}, "notes": ["The moments are spins alone, and a site's is that within a sphere whose radius is about 0.4 of its atom's shortest bond.", "A label such as Mn1 counts that element's sites, in the structure's order.", "In our tests on five chlorides and bromides, the gap in r²SCAN with a U was up to 1.5 eV too narrow."], "caution": "Some of these results are doubtful; see the notes after them.", "values": {"magnetic_order": "antiferromagnetic", "kind_of_order_is_decided_in_this_method": true, "net_moment_μB_per_formula_unit": 0.0, "site_moments_μB": {"Mn1": [4.47, -4.47], "Mn2": [4.47, -4.47]}, "list_of_orders": [{"order": "the ground state's order (spins opposed in all of the Mn1–Mn2 pairs at 3.16 Å and 2/3 at 7.21 Å)", "energy_meV_per_magnetic_atom": -11.3}, {"order": "spins opposed in all of the Mn1–Mn2 pairs at 3.16 Å and 1/3 at 7.21 Å", "energy_meV_per_magnetic_atom": -11.2}, {"order": "spins opposed in all of the Mn1–Mn2 pairs at 3.16 Å and all at 7.21 Å", "energy_meV_per_magnetic_atom": -10.9}, {"order": "spins opposed in all of the Mn1–Mn2 pairs at 3.16 Å and none at 7.21 Å", "energy_meV_per_magnetic_atom": -10.7}, {"order": "parallel spins", "energy_meV_per_magnetic_atom": 0}]}, "structure": {"cell": {"a": 7.218, "c": 27.1}, "sites": [["Cs", "3a", 0, 0, 0], ["Cs", "3a", 0, 0, 0.2197], ["Cs", "3a", 0, 0, 0.4387], ["Mg", "3a", 0, 0, 0.6043], ["Mn", "3a", 0, 0, 0.7201], ["Mn", "3a", 0, 0, 0.8356], ["Cl", "9b", 0.1602, 0.8398, 0.777], ["Cl", "9b", 0.1652, 0.8348, 0.5532], ["Cl", "9b", 0.1751, 0.8249, 0.3284]], "relaxed_in": "r²SCAN+U+rVV10 (U = 1.7 eV on Mn)", "starting_structure": "a calculated one, made by putting other elements into a structure from the Materials Project or the Crystallography Open Database and relaxing it with the learned potential PET-OMat"}, "ground_state": {"method": "r²SCAN+U+rVV10", "program": "dft", "energy_above_hull_meV_per_atom": 2}, "notes_on_the_results": {"notes": ["By their coarse meshes of k-points, the list's energies can be several meV off.", "Spins are opposed in all of the Mn1–Mn2 pairs at 3.13 Å.", "This is the lowest state found from eight collinear starts. The list's distances and energies, per Mn, are from rougher runs with fewer k-points, on the structure relaxed from parallel spins. With the two compared states relaxed and with the full k-points, this state lies 12.0 meV per Mn below parallel spins. The list leaves out further states, from −0.9 up."]}}